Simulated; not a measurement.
{"formula": "Ba2GaNbO6", "space_group": "Fm-3m", "property": "point defect", "of": {"defect": "O vacancy"}, "method": {"name": "r²SCAN supercell at one k-point, searched from several starting structures in PBEsol, relaxed in VASP, given its energies by single points in our DFT code, corrected for its size, and set against HSE06's band edges", "program": "VASP 6.6.1 for the supercells' structures, with our DFT code for their energies, our DFT code for the band edges and the permittivity, and pydefect 0.10.1 for the correction", "known_error": "Seven anion vacancies' levels were 0.6 eV from measured ones on average; formation energies were 0.5 eV off for Schottky and Frenkel pairs, nearly all in halides, and a like calculation of neutral oxygen vacancies was 0.8 eV off. All those tests but the oxygen vacancies' had VASP's energies for the supercells, and not our DFT code's. The cells weren't relaxed again in our DFT code, which would usually change the energies only slightly. A capture's relaxation and emission peak are more sensitive to that."}, "notes": ["The remaining notes are on the crystal's structure and ground state.", "In a wide-gap oxide of Ti, V, Nb, Ta, Mo or W, the gap in r²SCAN is typically 0 to 15% below the measured edge of absorption, by our tests."], "caution": "Some of these results are doubtful; see the notes after them.", "values": {"host_band_gap_eV": 4.81, "stable_charges": [2, 1, 0, -1, -2], "transition_levels": [{"charges": "+2/+1", "above_valence_band_eV": 3.36, "below_conduction_band_eV": 1.45}, {"charges": "+1/0", "above_valence_band_eV": 3.42, "below_conduction_band_eV": 1.39}, {"charges": "0/-1", "above_valence_band_eV": 4.29, "below_conduction_band_eV": 0.52}, {"charges": "-1/-2", "above_valence_band_eV": 4.56, "below_conduction_band_eV": 0.25}], "formation_energy_with_fermi_level_at_valence_band_top_eV": {"+2": -4.78, "+1": -1.42, "0": 2.0, "-1": 6.29, "-2": 10.85}, "formation_energy_with_fermi_level_in_mid_gap_eV": 0.03, "growth_for_these_energies": {"favours_the_defect": "most", "chemical_potentials_from_elements_at_0_K_eV": {"O": -3.77}, "in_equilibrium_with": ["solid Ba₅Nb₄O₁₅ from the Materials Project", "solid BaGa₄ from the Materials Project", "solid Ba₄GaNbO₈ (structure by analogy)"]}, "opposite_growth": {"chemical_potentials_from_elements_at_0_K_eV": {"O": -1.1}, "in_equilibrium_with": ["O₂ gas at 1000 K and 1 bar"], "adds_to_formation_energy_eV": 2.67}, "unpaired_electrons": {"+2": 0, "+1": 1, "0": 0, "-1": 1, "-2": 2}, "capture_of_a_carrier": {"charge_before": 1, "captures": "hole", "zero_phonon_line_eV": 3.36, "relaxation_energy_eV": 0.97, "mean_phonon_energy_meV": 57, "huang_rhys_factor": null, "classical_barrier_to_nonradiative_capture_eV": null, "emission_peak_if_radiative_eV": 2.39, "emission_width_at_300_K_eV": 0.62}}, "structure": {"cell": {"a": 8.064}, "sites": [["Ba", "8c", 0.25, 0.25, 0.25], ["Ga", "4a", 0, 0, 0], ["Nb", "4b", 0.5, 0.5, 0.5], ["O", "24e", 0.2516, 0, 0]], "relaxed_in": "r²SCAN", "starting_structure": "a calculated one from the Alexandria database"}, "ground_state": {"method": "r²SCAN", "program": "our DFT code", "energy_above_hull_meV_per_atom": 0, "magnetic_order": "none"}, "notes_on_the_results": {"notes": ["Charges from +2 to −2 were calculated, in a supercell of 60 atoms whose images lie 9.9 Å apart. There, at one mean-value k-point, away from Γ, VASP relaxed 13 defect structures with PBEsol, and then, with r²SCAN, the best at each charge that the defect held. A relaxation stops, often at its first step in the second functional, once it is predicted to gain under 4 meV more in the first or 8 meV in the second, and that gain is counted. One that runs out of steps may have up to 50 meV left. The size correction (after Kumagai and Oba) uses a static permittivity of 33.", "Aligned by the mean electrostatic potential, HSE06's valence-band top lies 0.77 eV below r²SCAN's, and its conduction-band bottom 0.34 eV above r²SCAN's, whose gap is 3.70 eV with the supercell's settings. Unless it is said below, a deep level stays put while those edges move, so its depth changes by that edge's shift.", "The formation energies and levels are from single points in our DFT code with r²SCAN, at the same k-point, on the structures that VASP relaxed: the perfect cell's and the defect's at charges of +2, +1, 0, −1 and −2. The elements' energies are our DFT code's too, as the chemical potentials are. The structures, the spins, the orbitals that decide which states count and the relaxation that follows a capture are VASP's. So are r²SCAN's own gap and band edges above, and the energy by which the perfect crystal traps a carrier, which therefore compares only roughly with the energies here.", "At a charge of +2, its nearest Nb (at first 2.00 Å away) moves about 0.25 Å outwards, and its nearest Ga (at first 2.03 Å away) moves about 0.2 Å outwards. At a charge of +1, with one unpaired electron and 40% of the atoms' spin on one Nb and one Ga, its nearest Nb (at first 2.00 Å away) moves about 0.15 Å outwards, and its nearest Ga (at first 2.03 Å away) moves about 0.1 Å outwards. At a charge of 0, its nearest Nb (at first 2.00 Å away) moves about 0.1 Å outwards, and its nearest Ga (at first 2.03 Å away) moves about 0.45 Å inwards. At a charge of −1, with one unpaired electron and 78% of the atoms' spin on one Nb, its nearest Nb (at first 2.00 Å away) moves by under 0.05 Å on average, and its nearest Ga (at first 2.03 Å away) moves about 0.5 Å inwards. At a charge of −2, with two unpaired electrons and 82% of the atoms' spin on one Nb, its nearest Nb (at first 2.00 Å away) moves about 0.15 Å inwards, and its nearest Ga (at first 2.03 Å away) moves about 0.6 Å inwards.", "At a charge of +1 the defect can capture a hole from the valence-band top, which frees 3.36 eV. The atoms then move, by 1.9 amu^½ Å in mass-weighted distance, and give 0.97 eV to phonons, so the emission peaks at 2.39 eV. Of that relaxation, 0.35 eV is the correction for the cell's size, mostly for the ions' polarisation beyond it. The motion and its forces are only those within the cell. By the forces that set off that motion, the phonons' mean energy is 57 meV. That makes the band 0.55 eV wide at half its height in the cold, and 0.62 eV at 300 K. The classical barrier to capture and the Huang–Rhys factor are too sensitive to the small forces that were left on the initial structure to be given. Any error in HSE06's gap passes into these energies. Stiff modes rule the phonons' mean energy, so a Huang–Rhys factor made from it would be a lower bound. The hole is taken from its band's edge, though by this method it first traps itself in this crystal, by 0.32 eV, which would lower the zero-phonon line by as much. In our tests in GaN, this method's emission peaks were 0.15 to 0.9 eV too low.", "That near the conduction-band bottom, and at so high a charge, (−1/−2) may not lie in the gap at all, given the error of the correction for the cell's size.", "O₂ is taken as no richer than at 1000 K and 1 bar, and all else is at 0 K. With the Fermi level less than 2.39 eV above the valence-band top its energy is below zero, so it would form until it had pushed the Fermi level back.", "The level (−1/−2) lies inside r²SCAN's own conduction band, and would leave the gap if it moved with that edge to HSE06's. By this method, the last electron at a charge of −1 and −2 is bound hardly more deeply, if at all, than one that traps itself in the perfect crystal, which gains 0.55 eV with its self-interaction avoided. So it may belong or pass to the host, and those charges may not be stable. The charge +1 is stable by only 0.03 eV, which is within this method's error, so it may not be stable at all. Each charge's spin was chosen at a k-point that splits degenerate levels, and in PBEsol unless another came close there, so a higher one may be the true one. In such a compound of Nb, HSE06's gap may be too wide as well as too narrow, and the levels' depths err with it. The edges' error also passes into the formation energies of charged states, and of those with a shallow or localised carrier."]}, "run_times": {"this_property": ["Our DFT code, r²SCAN single point (10 atoms, 4×4×4 k-mesh): 5 s on 4 vCPUs (Intel Xeon).", "Our DFT code, HSE06 single point with band energies (10 atoms, 4×4×4 k-mesh, bands at 1 k-point): 11 s on 16 vCPUs (AMD EPYC).", "Our DFT code, r²SCAN single point with band energies (10 atoms, 5×5×5 k-mesh, bands at 4 k-points): 5 s on 4 vCPUs (Intel Xeon).", "Our DFT code, r²SCAN DFPT Γ-point phonons, permittivity and Born charges with their ground state (10 atoms, 4×4×4 k-mesh, further k-points of its own for the field's response): 54 s on 4 vCPUs (Intel Xeon).", "pydefect, finite-size charge corrections, 16 runs: 2 to 6 s each on 4 vCPUs (AMD EPYC), summing to 48 s.", "Our DFT code, r²SCAN single point, 6 runs (1 k-point): from 13 s (59 atoms) to 42 s (60 atoms) on 4 vCPUs (Intel Xeon), summing to 2.9 min.", "Its runs, timed or not, include those on the perfect crystal, and any on an element, but not those behind its hull of competing phases."]}}